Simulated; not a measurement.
{"property": "binding energies and charge levels of a defect pair", "host": "crystalline InGaZnO₄, with Ga and Zn ordered in rows", "formula": "InGaZnO4", "space_group": "P2/m", "defect": "F on a site of O next to W on a site of In", "symbol": "F_O–W_In", "method": "The defects' values and the gaps are calculated by DFT, and not measured. The main ones are the hybrid HSE06's, with PBE0's and r²SCAN's beside them where those were obtained. The program is the DFT code, a plane-wave PAW code, at 420 eV, with one mean-value k-point in each supercell. In every functional the cell is held at r²SCAN's lattice, and the host's sites and the distances between them are r²SCAN's. At each charge r²SCAN relaxed many starts in the small cell (sites, bonds made or broken, spins and random moves), and the best of those in the main cell. HSE06 then relaxed the best few at the charges that might be stable, with further starts where a carrier might settle on one atom. PBE0, whose gap is wider, relaxed HSE06's lowest states again. Charged cells have Kumagai and Oba's correction (Phys. Rev. B 89, 195205), by our own code, with the static permittivity. Band edges are the perfect crystal's in the same functional, a hybrid's from a coarse mesh plus r²SCAN's change to a fine one, and they aren't shifted to the measured gap. As a check of the size, r²SCAN's lowest structures were relaxed again in the large cell. There is no spin–orbit coupling, dispersion term or vibrational energy. Each run's spin is collinear and fixed. Open shells with no net spin were tried only on dangling bonds in a covalent crystal, or where some moments had turned over by themselves. Holes on separate anions were mostly tried only with parallel spins, so their net spin is undecided.", "known_error": "Against 60 measured levels of pairs, most of them in Si and none a deep one in an oxide, this method's HSE06 missed by 0.09 eV on average and by at most 0.42, so close levels or spins may be in the wrong order, and 14 of the 60 came out metastable or at or beyond a band's edge. Against 18 measured binding energies HSE06 missed by 0.21 eV on average and by at most 0.74, nearly always binding too strongly. Other functionals' values weren't checked against measurements. Levels in wide-gap oxides and nitrides are probably less sure, since they move with the share of exact exchange. The large cell moved about 95% of r²SCAN's levels and bindings by 0.09 eV or less, though it tends to move a layered host's further. Searching 61 defects again, with three times the random moves, found a lower state in HSE06 for 5 of them, by 0.2 to 0.5 eV, and at 7 of 183 stable charges.", "definitions": "The two parts are nearest neighbours of their kinds of site, and an interstitial lies beside its partner or on an atom beside it. A binding energy is the separate parts' energy less the pair's, so it's positive where they attract. At a fixed charge the parts share it in the cheapest way that their counted states allow, which may leave a hole (h⁺) or an electron (e⁻) to the crystal. At a given Fermi level each has its own stable charge, and electrons come and go at that level. A neutral defect is the lowest of its neutral state and its charged ones with their carriers given to the crystal, at the band's edge or self-trapped. Each charge has the lowest sites, shape and spin that were found for it, so a level may join states on unlike sites. Levels are thermodynamic. Stable charges, structures and unlabelled values are HSE06's. A level at or just beyond an edge is of a localised state, and may lie inside the real gap, above all where HSE06's is too narrow. Another functional's values are for the same charges, from its own valence band, and may lie outside its own gap. They're left out where no such state was obtained in it, or its lowest isn't counted. A state isn't counted if a carrier has over 30% of its weight spread on the far half of the atoms, so shallow, hydrogen-like levels are missing, and such a donor or acceptor shows as charged across the gap. Nor is one in which the host breaks down at an extreme charge, by joining its anions with more holes than the parts bring or by further atoms leaving their sites, though most that have a milder charge's shape do count, as do most pairs with v_O at +2. Such states weren't searched in full. A state's energy is its cell's less the perfect cell's, with its electrons exchanged at the valence band's top and no reservoir for its atoms. Its nearest atoms are in Å from its middle. An atom's moment is the spin in its share of the cell, which can be a neighbour's dangling bond's. A small v is a vacancy.", "notes_with_values_in_HSE06_unless_they_name_another_method": ["Some of these results are doubtful; see the notes after them."], "band_gap_eV": {"HSE06": 2.98, "PBE0": 3.68, "r2SCAN": 1.78}, "binding_energies": {"at_fixed_charge": [{"reaction": "F_O(+1) + W_In(+3) → F_O–W_In(+4)", "binding_eV": {"HSE06": -0.92, "PBE0": -0.92, "r2SCAN": -0.9, "r2SCAN_in_the_large_cell": -0.88}}, {"reaction": "F_O(+1) + W_In(+2) → F_O–W_In(+3)", "binding_eV": {"HSE06": -0.54, "PBE0": -0.54, "r2SCAN": -0.57, "r2SCAN_in_the_large_cell": -0.64}}, {"reaction": "F_O(+1) + W_In(+1) → F_O–W_In(+2)", "binding_eV": {"HSE06": -0.37, "PBE0": -0.37, "r2SCAN": -0.34, "r2SCAN_in_the_large_cell": -0.4}}], "by_fermi_level_in_HSE06": [{"fermi_level": "the valence band's top", "reaction": "F_O(+1) + W_In(+3) → F_O–W_In(+4)", "binding_eV": {"HSE06": -0.92}}, {"fermi_level": "mid-gap", "reaction": "F_O(+1) + W_In(+3) → F_O–W_In(+4)", "binding_eV": {"HSE06": -0.92}}, {"fermi_level": "the conduction band's bottom", "reaction": "F_O(+1) + W_In(+1) → F_O–W_In(+2)", "binding_eV": {"HSE06": -0.37}}], "between_neutral_defects_in_HSE06": {"binding_eV": {"HSE06": -0.37}, "with_their_carriers_in_the_crystal": ["F_O–W_In(+2)", "F_O(+1)", "W_In(+1)"]}}, "stable_charges_in_HSE06": [4, 3, 2], "charge_transition_levels": [{"transition": "(+4/+3)", "above_valence_band_eV": {"HSE06": 1.65, "PBE0": 2.03, "r2SCAN": 0.9, "r2SCAN_in_the_large_cell": 0.89}, "below_conduction_band_in_HSE06_eV": 1.33}, {"transition": "(+3/+2)", "above_valence_band_eV": {"HSE06": 2.43, "PBE0": 2.81, "r2SCAN": 1.55, "r2SCAN_in_the_large_cell": 1.55}, "below_conduction_band_in_HSE06_eV": 0.56}], "levels_at_or_just_beyond_an_edge_in_HSE06": [{"transition": "(+2/+1)", "above_valence_band_eV": {"HSE06": 3.17, "PBE0": 3.56, "r2SCAN": 2.29}, "below_conduction_band_in_HSE06_eV": -0.19, "below_conduction_band_in_PBE0_eV": 0.12}], "parts_alone": {"F_O": {"stable_charges_in_HSE06": [1], "charge_transition_levels": []}, "W_In": {"stable_charges_in_HSE06": [3, 2, 1], "charge_transition_levels": [{"transition": "(+3/+2)", "above_valence_band_eV": {"HSE06": 2.03, "PBE0": 2.41, "r2SCAN": 1.22, "r2SCAN_in_the_large_cell": 1.14}, "below_conduction_band_in_HSE06_eV": 0.95}, {"transition": "(+2/+1)", "above_valence_band_eV": {"HSE06": 2.59, "PBE0": 2.97, "r2SCAN": 1.79, "r2SCAN_in_the_large_cell": 1.79}, "below_conduction_band_in_HSE06_eV": 0.39}]}}, "states": [{"method": "HSE06", "charge": 4, "stable_for_fermi_levels_eV": [0.0, 1.65], "net_spin_μB": 0, "structure": "One F lies on a 4-fold site of O, with 1 Ga at 2.13 Å, 2 In at 2.29 to 2.30 Å and 2 O at 2.68 to 2.71 Å. One W lies 0.58 Å from a 6-fold site of In, with 6 O at 1.85 to 2.15 Å. Those two atoms are 2.79 Å apart.", "energy_eV": {"HSE06": -5033.636}, "of_which_Kumagai_Oba_correction_eV": 2.082, "nearest_atoms": ["F 0.96 0.56 0.84", "W -0.96 -0.56 -0.84", "O -2.47 -1.43 -1.44", "O 0.77 -1.14 -1.23", "O -0.64 1.27 -1.23", "O -0.84 -1.98 0.48", "O -2.17 0.31 0.47", "Ga 0.94 0.53 2.97", "O -0.90 -0.51 -3.00", "In 0.97 2.52 -0.34", "In 2.66 -0.40 -0.37", "O 0.90 2.39 2.91", "O 2.51 -0.45 2.92", "O 2.55 1.49 -1.39", "O -0.65 -0.39 3.06"], "next_state_found": {"method": "HSE06", "higher_by_eV": {"HSE06": 0.03}, "net_spin_μB": 0, "structure": "One W lies on a 6-fold site of In, with 5 O at 1.78 to 1.92 Å and 1 F at 2.29 Å. One F lies on a 4-fold site of O, with 1 Ga at 2.18 Å, 1 W at 2.29 Å, 2 In at 2.44 to 2.45 Å and 3 O at 2.63 to 2.79 Å. Those two atoms are 2.29 Å apart. Of the host's other atoms, these have drawn together: O–In from 3.38 to 2.37 Å and O–In from 3.38 to 2.45 Å."}}, {"method": "HSE06", "charge": 3, "stable_for_fermi_levels_eV": [1.65, 2.43], "net_spin_μB": 1, "structure": "One F lies on a 4-fold site of O, with 1 Ga at 2.13 Å, 2 In at 2.27 to 2.29 Å and 2 O at 2.76 Å. One W lies 0.61 Å from a 6-fold site of In, with 6 O at 1.91 to 2.10 Å. Those two atoms are 2.82 Å apart. Its largest moments, in μB, are 0.74 on W.", "energy_eV": {"HSE06": -5031.985}, "of_which_Kumagai_Oba_correction_eV": 1.194, "nearest_atoms": ["F 0.97 0.56 0.85", "W -0.97 -0.56 -0.85", "O -2.54 -1.47 -1.45", "O 0.82 -1.27 -1.21", "O -0.69 1.35 -1.21", "O -0.83 -2.08 0.48", "O -2.21 0.32 0.48", "O -0.90 -0.52 -2.95", "Ga 0.93 0.53 2.98", "In 2.63 -0.43 -0.33", "In 0.95 2.51 -0.35", "O 0.89 2.38 2.94", "O 2.51 -0.45 2.93", "O 2.54 1.47 -1.37", "O -0.66 -0.39 3.05"], "next_state_found": {"method": "HSE06", "higher_by_eV": {"HSE06": 0.31}, "net_spin_μB": 1, "structure": "One F lies on a 4-fold site of O, with 1 W at 2.20 Å, 1 Ga at 2.28 Å, 2 In at 2.37 to 2.46 Å and 6 O at 2.58 to 2.89 Å. One W lies on a 6-fold site of In, with 5 O at 1.90 to 2.01 Å and 1 F at 2.20 Å. Those two atoms are 2.20 Å apart. Its largest moments, in μB, are 0.74 on W."}}, {"method": "HSE06", "charge": 2, "stable_for_fermi_levels_eV": [2.43, 2.98], "net_spin_μB": 2, "structure": "One F lies 0.30 Å from a 4-fold site of O, with 1 W at 2.28 Å, 2 In at 2.34 to 2.36 Å, 1 Ga at 2.40 Å and 8 O at 2.63 to 3.00 Å. One W lies 0.45 Å from a 6-fold site of In, with 6 O at 2.04 to 2.19 Å and 1 F at 2.28 Å. Those two atoms are 2.28 Å apart. Its largest moments, in μB, are 1.50 on W.", "energy_eV": {"HSE06": -5029.559}, "of_which_Kumagai_Oba_correction_eV": 0.525, "nearest_atoms": ["F 0.78 0.45 0.69", "W -0.78 -0.45 -0.69", "O -2.46 -1.42 -1.34", "O 1.00 -1.33 -1.24", "O -0.65 1.53 -1.24", "O -2.21 0.42 0.57", "O -0.74 -2.13 0.57", "O -0.78 -0.45 -2.88", "In 2.70 -0.43 -0.33", "In 0.98 2.57 -0.34", "Ga 0.96 0.55 3.08", "O 2.60 1.50 -1.34", "O -0.62 -0.36 3.11", "O 0.94 2.38 2.91", "O 2.53 -0.39 2.90"], "next_state_found": {"method": "HSE06", "higher_by_eV": {"HSE06": 0.11}, "net_spin_μB": 2, "structure": "One F lies on a 4-fold site of O, with 1 W at 2.23 Å, 1 Zn at 2.28 Å, 2 In at 2.32 to 2.35 Å and 3 O at 2.62 to 2.84 Å. One W lies 0.41 Å from a 6-fold site of In, with 6 O at 2.01 to 2.21 Å and 1 F at 2.23 Å. Those two atoms are 2.23 Å apart. Its largest moments, in μB, are 1.51 on W."}}, {"method": "HSE06", "charge": 1, "stable_for_fermi_levels_eV": null, "net_spin_μB": 3, "structure": "One W lies on a 6-fold site of In, with 5 O at 2.05 to 2.14 Å and 1 F at 2.19 Å. One F lies on a 4-fold site of O, with 1 W at 2.19 Å, 1 Zn at 2.20 Å, 2 In at 2.30 to 2.33 Å and 3 O at 2.70 to 2.82 Å. Those two atoms are 2.19 Å apart. Its largest moments, in μB, are 2.26 on W and 0.10 on O.", "energy_eV": {"HSE06": -5026.388}, "of_which_Kumagai_Oba_correction_eV": 0.154}], "search": {"charges_tried": [0, 1, 2, 3, 4, 5], "r2SCAN_relaxations_in_the_small_cell": 388, "r2SCAN_relaxations_in_the_main_cell": 35, "HSE06_relaxations": 12}, "host_crystal": {"lattice": "relaxed in r²SCAN", "primitive_cell_Å": ["6.6339 0.0247 0.0277", "-1.6478 2.8541 0.0000", "1.6985 0.9806 8.6079"], "atoms_Å": ["Ga 1.6543 2.8578 0.0470", "In 1.6927 2.8800 5.5759", "Ga 0.0327 1.9216 2.4968", "O 1.6350 2.8467 2.2002", "O 0.0520 1.9327 0.3436", "O 6.6606 1.9428 4.4664", "O 5.0066 0.9878 6.7130", "Zn 1.6929 0.9774 8.5639", "In 5.0097 2.8923 5.5897", "Zn 3.3403 1.9285 2.5878", "O 5.0529 2.9173 2.3209", "O 3.2680 1.8868 0.2505", "O 3.3670 1.9440 4.5695", "O 1.6662 0.9620 6.5822"], "static_permittivity_in_r2SCAN_xx_yy_zz": [9.2, 9.1, 17.2], "supercells": {"small": {"atoms": 84, "nearest_image_Å": 9.9}, "main": {"atoms": 168, "nearest_image_Å": 13.2, "matrix": [[-2, -3, 1], [0, 3, -1], [-1, -3, -1]], "k_point": [0.147, 0.187, -0.292]}, "large": {"atoms": 336, "nearest_image_Å": 17.3}}}, "notes_on_the_results": {"notes_with_values_in_HSE06_unless_they_name_another_method": ["F_O–W_In(+4) fits a point charge poorly, so its correction may be off by 0.2 eV, by a rough estimate.", "W_In(+3) fits a point charge poorly, so its correction may be off by 0.2 eV, by a rough estimate."]}, "run_times": ["search of many r²SCAN relaxations, four at a time, in the small cell, 11 runs (84 atoms): 358 to 4,199 s each on 16 vCPUs (AMD EPYC).", "r²SCAN relaxation, in the main cell, 38 runs: 76 to 467 s each on 8 vCPUs (AMD EPYC, Intel Xeon).", "HSE06 band edges, in the primitive cell (14 atoms): 20 s on 32 vCPUs (AMD EPYC).", "r²SCAN band edges, in the primitive cell, 2 runs (14 atoms): 8 to 75 s each on 32 vCPUs (AMD EPYC).", "HSE06 relaxation, in the main cell, 13 runs: 7 to 20 s each on one H100.", "r²SCAN relaxation, in the large cell: 64 s on 32 vCPUs (AMD EPYC).", "r²SCAN relaxation, in the large cell, 4 runs: 8 to 16 s each on one H100.", "PBE0 relaxation, in the main cell, 5 runs: 7 to 10 s each on one H100.", "PBE0 band edges, in the primitive cell (14 atoms): 19 s on 32 vCPUs (AMD EPYC)."]}